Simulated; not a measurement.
{"step": "SiI2CH3* → SiICH3* + I*", "face": "Cu(111)", "about": "Part of a network of reactions for the thermal atomic layer deposition of Cu on itself. The slab was cut from the crystal at rev-vdW-DF2's lattice (a = 3.608 Å), and is 6.2 Å thick, with its lowest 50% of atoms held. In rev-vdW-DF2's tests of this slab with Cl, CO and an adatom, a finer k-mesh than the energies' moved an energy of adsorption by up to 0.02 eV (1.4%), a wider cell (where the site was the same) by 0.03 eV (2.2%), and more held layers by 0.04 eV (3.0%), where the percentages are of those energies' mean size.", "method": "Plane-wave PAW DFT in our DFT code. rev-vdW-DF2 made the structures and vibrations, from starts that learned potentials proposed, and r²SCAN+rVV10, optB88-vdW and RPBE are single points on those structures. optB88-vdW is close kin to rev-vdW-DF2, so their agreement shows little, and RPBE has no dispersion, so it binds large fragments too weakly. A star marks what is adsorbed. Each fragment is alone in its cell on a clean face, where a film that grows is crowded and rough. Energies are electronic, with no zero-point energy unless they say so. The slab is Cu64, with its lowest 32 atoms held, in a cell of 0.90 nm² by 22.5 Å, with a dipole correction. Its k-mesh is 2×2 shifted for structures and 4×4 shifted for energies, which are extrapolated from a Gaussian smearing of 0.2 eV. Each energy had a search for lower electronic states. rev-vdW-DF2's also tested for a magnet, and the other methods have spin only where it found one. Wavenumbers are with the slab held still, so by the reduced mass the stretch of a bond to one of its atoms is too low, by up to about half where that atom is much the lighter. Reactants and products are each at their lowest found, and apart, from runs that aren't among those timed here. Atoms count as bonded within 1.22 times the sum of their covalent radii plus 0.1 Å, and hollows of different stacking aren't told apart.", "search": "The learned potential PET-MAD began 18 scans and 40 guesses with the bonds half made, and refined the lowest, which it also tried at 24 other places. Another learned potential climbed from 32 copies of the lowest tops. DFT tried 4 of the lowest paths, and a lower one may exist. Moves between sites and conformers are taken to be faster than the step. One calculator jumped between all these structures, which is the likely cause of any warning on its trajectory's energy.", "known_errors": ["Against 15 barriers of small molecules on Ru, Rh, Ir and NiAl, derived from measurements (three are those of functionals that match molecular beams, one of them RPBE), the mean absolute error was 0.41 eV (46% of the mean size) in rev-vdW-DF2, 0.50 (55%) in r²SCAN+rVV10, 0.35 (39%) in optB88-vdW and 0.16 (18%) in RPBE. On average rev-vdW-DF2 put the 7 from the gas 0.56 eV (77%) too low, the 5 splittings on the surface 0.29 eV (31%) too low and the 3 recombinations 0.28 eV (22%) too high. In rev-vdW-DF2, 29 differences between them of over 0.2 eV (0.87 on average) were 58% off, and 86% had the right sign. So rev-vdW-DF2 missed our pass mark (0.2 eV and 25%, with differences under 50% off and 85% right in sign). RPBE met it. Trends between faces are barely tested. No measured case had a halogen, a precursor or a large ligand, or was on Mo or a silicide.", "A random 162 steps were searched again on PET-MAD alone, about three times as hard and from another seed. In rev-vdW-DF2 its top was over 0.1 eV lower (about 14% of a typical barrier) in 24, and that much higher in 11. Only 10 of the lower ones were converged saddles that lead to the products, and those were at most 0.5 eV lower.", "As a test of the program alone, VASP made r²SCAN+rVV10 single points on the same structures for 1099 steps of smaller fragments without spin. Its barriers differed from our DFT code's by a mean 0.004 eV (0.6% of their mean size), and by at most 0.03."], "outcome": "The top is a saddle that was converged on DFT's forces, with a negative curvature along its mode. DFT relaxations from its two sides gave the structures before and after it. Those could stop at 0.05 eV/Å, so either may be a shelf and no true minimum. The saddle's mode hardly changes the reacting Si–I distance, so it's mainly another motion, such as a turn, a slide or an approach to the slab.", "top_above_the_reactants_eV": {"rev-vdW-DF2": 0.29, "r²SCAN+rVV10": 0.3, "optB88-vdW": 0.31, "RPBE": 0.37, "range": "0.08 eV, 25% of their mean size (0.02 eV without RPBE)"}, "reaction_energy_eV": {"rev-vdW-DF2": 0.64, "r²SCAN+rVV10": 0.66, "optB88-vdW": 0.64, "RPBE": 0.54, "range": "0.12 eV, 19% of their mean size (0.02 eV without RPBE)", "signs": "agree"}, "rates": {"about": "By transition-state theory, at kT/h over the highest in free energy of the top and the two sides, with no tunnelling, diffusion or count of equivalent paths. Where two fragments meet, a constant is per site, and is to be multiplied by both coverages. The adsorbate's atoms vibrate harmonically on a rigid slab, with imaginary modes and those under 50 cm⁻¹ raised to that, which understates the entropy of what is loosely bound.", "°C": [200, 300, 400], "backward": {"rev-vdW-DF2_zero_point_change_to_the_top_eV": 0.01, "rev-vdW-DF2_prefactor_over_the_top_at_300_°C_per_s": "5.4e+11", "log10_rate_constant_per_s": {"rev-vdW-DF2": [13.0, 13.1, 13.1], "r²SCAN+rVV10": [13.0, 13.1, 13.1], "optB88-vdW": [13.0, 13.1, 13.1], "RPBE": [13.0, 13.1, 12.9], "range": [0.0, 0.0, 0.2], "range_without_RPBE": [0.0, 0.0, 0.0]}}}, "in_rev-vdW-DF2": {"apart": {"SiI2CH3*": "I to 2 Cu (×2)", "SiICH3*": "I to 1 Cu", "I*": "I to 3 Cu"}, "along_the_path": {"before": {"eV_against_the_top_on_the_structures_mesh": -0.29, "parting_Si5–I6_Å": 2.74, "bonded": "I to 2 Cu (×2)"}, "top": {"eV_against_the_top_on_the_structures_mesh": 0.0, "parting_Si5–I6_Å": 2.87, "bonded": "I to 3 Cu (×2)"}, "after": {"eV_against_the_top_on_the_structures_mesh": -1.84, "parting_Si5–I6_Å": 3.66, "bonded": "Si to 4 Cu; I to 3 Cu (×2)"}}, "at_the_top": {"bonds_to_the_slab_Å": {"I6–Cu(s)": [2.77, 2.8, 2.84], "I7–Cu(s)": [2.76, 2.79, 2.85]}, "own_bonds_Å": {"C1–H2": 1.11, "C1–H3": 1.1, "C1–H4": 1.1, "C1–Si5": 1.9, "Si5–I6": 2.87, "Si5–I7": 2.87}, "bader_charge_e": -0.23, "bader_charges_e": {"C1": -0.76, "H2": 0.03, "H3": 0.02, "H4": 0.02, "Si5": 1.05, "I6": -0.29, "I7": -0.29}, "work_function_eV": {"clean": 5.02, "with_it": 4.29}, "d_band_centre_of_the_bonded_atoms_when_clean_eV": -2.44, "largest_move_of_a_slab_atom_Å": 0.05, "wavenumbers_cm-1": "75i 22 30 31 50 68 79 117 122 151 177 210 601 635 710 1202 1365 1368 2871 2957 3000", "structure_Å": "C1 0.00 0.00 3.55; H2 -0.40 -0.23 2.54; H3 0.14 -0.96 4.07; H4 -0.76 0.60 4.08; Si5 1.65 0.95 3.50; I6 0.36 3.26 2.38; I7 2.98 -1.34 2.38; Cu(s) -0.85 2.46 0.02; Cu(s) 1.74 2.47 0.03; Cu(s) 0.47 4.71 -0.01; Cu(s) 1.70 -1.96 0.02; Cu(s) 3.01 0.28 0.03; Cu(s) 4.30 -1.94 -0.01"}}, "notes": ["Past the top further bonds part, to give SiCH3* + 2 I*, so the path doesn't end at the equation's products, and any backward rate follows only from detailed balance. ", "In rev-vdW-DF2, r²SCAN+rVV10, optB88-vdW, RPBE the top lies below the reactants or the products, so the barrier is only the rise to the higher of those."], "run_times": ["a search for a fragment's poses with the learned potential PET-MAD (71 atoms): 708 s on 16 vCPUs (AMD EPYC).", "a search for a step's saddles with the learned potential PET-MAD (71 atoms): 742 s on 16 vCPUs (AMD EPYC).", "rev-vdW-DF2 search for a saddle and its ends in our DFT code, with the learned potential PET-MAD choosing the steps, 2 runs (71 atoms): 865 to 1,770 s each on 16 vCPUs (Intel Xeon).", "rev-vdW-DF2 relaxation of a slab in our DFT code (64 atoms): 33 s on 16 vCPUs (AMD EPYC).", "rev-vdW-DF2 single point on a slab in our DFT code, with a search for lower electronic states, 3 runs (64 to 71 atoms): 61 to 339 s each on 16 vCPUs (AMD EPYC, Intel Xeon).", "r²SCAN+rVV10 single point on a slab in our DFT code, with a search for lower electronic states, 2 runs (64 to 71 atoms): 156 to 201 s each on 16 vCPUs (AMD EPYC).", "optB88-vdW single point on a slab in our DFT code, with a search for lower electronic states, 2 runs (64 to 71 atoms): 51 to 69 s each on 16 vCPUs (AMD EPYC).", "RPBE single point on a slab in our DFT code, with a search for lower electronic states, 2 runs (64 to 71 atoms): 42 to 62 s each on 16 vCPUs (AMD EPYC, Intel Xeon).", "searches for saddles and their ends with a learned potential, and not DFT (71 atoms): 21 s on one shared H100.", "rev-vdW-DF2 force constants of an adsorbate by finite differences in our DFT code, 2 runs (71 atoms): 235 to 654 s each on 16 vCPUs (AMD EPYC, Intel Xeon)."]}